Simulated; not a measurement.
{"formula": "CdAl2Te4", "space_group": "I-4", "property": "point defect", "of": {"defect": "Mg on Al's site", "site": ["Al", "2c", 0, 0.5, 0.25]}, "method": {"name": "HSE06 supercell at one k-point, with the atoms held where r²SCAN+rVV10 left them after a search in PBEsol, and corrected for its size", "program": "VASP 6.6.1, with our DFT code for the band gap and the permittivities, and pydefect 0.10.1 for the correction", "known_error": "Only two deep acceptors' levels were checked, which were 0.06 and 0.13 eV deeper than measured; it binds localised holes less deeply than our study in r²SCAN, by up to 2 eV in the widest gaps."}, "notes": ["Only the nearest neighbours are listed, so longer bonds may be left out.", "The remaining notes are on the crystal's structure and ground state.", "The gap in r²SCAN+rVV10 is typically 20 to 30% too narrow, by our tests.", "With spin–orbit coupling a gap in r²SCAN+rVV10 is usually too narrow, so it needn't be nearer the real one than the gap without."], "caution": "Some of these results are doubtful; see the notes after them.", "values": {"host_band_gap_eV": 2.57, "stable_charges": [0, -1], "further_charges_may_be_stable": true, "transition_levels": [{"charges": "0/-1", "above_valence_band_eV": null, "below_conduction_band_eV": null}]}, "structure": {"cell": {"a": 6.193, "c": 11.782}, "sites": [["Cd", "2a", 0, 0, 0], ["Al", "2b", 0, 0, 0.5], ["Al", "2c", 0, 0.5, 0.25], ["Te", "8g", 0.2261, 0.2455, 0.6378]], "relaxed_in": "r²SCAN+rVV10", "starting_structure": "a calculated one from the Materials Project"}, "ground_state": {"method": "r²SCAN+rVV10", "program": "our DFT code", "energy_above_hull_meV_per_atom": 0, "magnetic_order": "none"}, "notes_on_the_results": {"notes": ["Charges from +1 to −1 were calculated, in a supercell of 56 atoms whose images lie 12.4 Å apart. There, at one mean-value k-point, away from Γ, VASP relaxed nine defect structures with PBEsol, and then, with r²SCAN+rVV10, the best at each charge that the defect held. A relaxation stops, often at its first step in the second functional, once it is predicted to gain under 4 meV more in the first or 8 meV in the second, and that gain is counted. One that runs out of steps may have up to 50 meV left. The size correction (after Kumagai and Oba) uses a static permittivity of 9.5 to 9.6 by axis. Of two sites it is on the one that is lowest at a charge of −1, by 0.06 eV in PBEsol. Its other charges were started only there, and on another site its levels may differ.", "VASP then ran HSE06 on two of the defect's structures and on the perfect cell, with the atoms held. Those are the states that were stable in r²SCAN or might become so, and the hybrid hasn't tested any other charge. The valence-band top is the perfect cell's highest level, moved by r²SCAN's step from its k-point to the true top, and the gap of 2.6 eV is HSE06's by our DFT code. These values leave out spin–orbit coupling, which narrows the ground state's gap by 0.26 eV.", "As the Fermi level rises through the gap, the defect's charge goes from 0 to −1. (0/−1) isn't settled: at a charge of 0, the study in r²SCAN, with self-interaction taken out, traps its hole, and the hybrid binds it less than that study does, and by under 0.6 eV if at all, on a structure from that study. It isn't known whether the defect can turn positive.", "Counting from the valence-band top, the study from r²SCAN+rVV10's energies, in the same gap, has (0/−1) at 0.43 eV. That study's energy at a charge of 0 isn't plain r²SCAN's, whose self-interaction tends to spread a carrier. The trapped hole's energy is taken from its orbital, as calculated in the same structure without that carrier.", "At a charge of −1, it has 4 Te at 2.77 Å, where Al had 4 Te at 2.63 Å.", "With self-interaction taken out, the study in r²SCAN traps a hole 0.43 eV from the valence-band top, at a charge of 0. Methods can differ by half an eV or more on such a carrier, even on one structure.", "These further numbers aren't settled. A state at a charge of 0 isn't counted, since a carrier is bound less than in r²SCAN with its self-interaction taken out. If it is counted, then by HSE06's own states, at 0 and −1, (0/−1) lies 0.22 eV above the valence-band top.", "No starting structure put a second hole into the first one's distortion, so a state with two may lie lower than any here, which would deepen its level or add one.", "HSE06 often makes so wide a gap too narrow, by a few tenths of an eV or, in the widest, by over 2 eV, so levels may lie further from one edge or both than is given, and one just inside the true gap may be missed."]}, "run_times": {"this_property": ["Our DFT code, r²SCAN single point, 2 runs (7 atoms): 9 s (4×4×4 k-mesh) and 17 s (200 k-points) on 4 vCPUs (AMD EPYC).", "Our DFT code, r²SCAN single point with band energies, 2 runs (7 atoms, 4×4×4 k-mesh): 11 s (bands at 26 k-points) and 18 s (bands at 62 k-points) on 4 vCPUs (AMD EPYC).", "Our DFT code, HSE06 single point with band energies (7 atoms, 4×4×4 k-mesh, bands at 2 k-points): 56 s on 16 vCPUs (AMD EPYC).", "Our DFT code, r²SCAN single point with band energies (7 atoms, 75 k-points, bands at 4 k-points): 9 s on 4 vCPUs (Intel Xeon 6975P-C).", "Our DFT code, r²SCAN DFPT Γ-point phonons, permittivity and Born charges with their ground state (7 atoms, 75 k-points, 7×7×7 k-mesh for the density and further k-points of its own for the field's response): 2.2 min on 4 vCPUs (AMD EPYC 9R45).", "pydefect, finite-size charge corrections, 15 runs: 2 to 3 s each on 4 vCPUs, summing to 36 s.", "Its runs, timed or not, include those on the perfect crystal, and the semilocal search for the defect's structures."]}}